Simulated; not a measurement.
{"formula": "NiTi3V2(PO4)6", "space_group": "R3", "property": "refractive index and optical absorption", "method": {"name": "r²SCAN+U by independent particles, moved to HSE06's gap, without excitons, local fields, phonons or spin–orbit coupling", "program": "dft", "known_error": "We have no test on magnets, and in our tests on 54 other crystals with direct gaps over 1.2 eV, it missed the refractive index measured below the gap by 3% on average."}, "notes": ["In a magnet one shift for all transitions is crude, and those within an ion's own shell, which colour many such crystals, are missing.", "HSE06 can hold up moments and open a false gap in a compound that is really a metal, as many with one d electron or a mixed valence are.", "The onsets share the error of HSE06's gap. In our tests on 44 magnetic insulators of 3d metals, HSE06 missed the measured gap, mostly an edge of absorption, by 0.7 eV on average, and was usually too wide.", "The remaining notes are on the crystal's structure and ground state.", "In our tests on oxides, the gap in r²SCAN with a U missed measured ones by 0.5 eV on average, and was about as often too wide as too narrow.", "r²SCAN+U can choose the wrong magnetic order, or give one to a crystal that really has none."], "caution": "The crystal's structure or ground state is in some doubt; see the notes after the results.", "values": {"refractive_index_at_long_wavelengths": 1.9, "electronic_permittivity": 3.61, "refractive_index_at_589_nm": 1.49, "refractive_index_at_589_nm_by_polarisation": {"across c": 1.9, "along c": 0.67}, "birefringence_at_long_wavelengths": 0.157, "birefringence_at_589_nm": 1.232, "abbe_number": null, "onset_of_direct_absorption_at_1_per_μm_eV": 1.91, "onset_above_band_gap_eV": 0.17, "onset_of_direct_absorption_at_10_per_μm_eV": 1.98, "direct_absorption_at_589_nm_per_μm": 6.6, "efficiency_of_an_ideal_solar_cell_0.5_μm_thick_by_direct_absorption_percent": 20.1}, "structure": {"cell": {"a": 8.565, "c": 20.625}, "sites": [["Ni", "3a", 0, 0, -0.0009], ["Ti", "3a", 0, 0, 0.2132], ["Ti", "3a", 0, 0, 0.5037], ["Ti", "3a", 0, 0, 0.7162], ["V", "3a", 0, 0, 0.36], ["V", "3a", 0, 0, 0.8589], ["P", "9b", 0.0405, 0.3741, 0.7728], ["P", "9b", 0.0399, 0.6681, 0.2755], ["O", "9b", 0.0018, 0.8097, 0.6698], ["O", "9b", 0.0044, 0.1906, 0.1674], ["O", "9b", 0.0036, 0.2043, 0.0449], ["O", "9b", 0.0184, 0.8365, 0.2824], ["O", "9b", 0.0224, 0.1851, 0.7823], ["O", "9b", 0.159, 0.6908, 0.2166], ["O", "9b", 0.1635, 0.4888, 0.1049], ["O", "9b", 0.1664, 0.6924, 0.5976]], "relaxed_in": "r²SCAN+U (U = 2.4 eV on Ni, 1.4 eV on Ti and 1 eV on V)", "starting_structure": "a calculated one from the Alexandria database"}, "ground_state": {"method": "r²SCAN+U", "program": "dft", "energy_above_hull_meV_per_atom": 28, "magnetic_order": "ferromagnetic", "kind_of_order_is_decided_in_this_method": false}, "notes_on_the_results": {"notes": ["Every transition is moved up by 0.85 eV, which makes the least direct gap 1.75 eV, as in HSE06. That is also its band gap, to within 0.02 eV.", "The transition across r²SCAN+U's least direct gap, at Γ, is forbidden or nearly so: its Kane energy 2|p|²/m is under 0.01 eV. No transition at that point up to 3.0 eV higher has a mean Kane energy of 1 eV.", "The polarisations' onsets lie close together: their spread, from where one reaches 1 per μm to where all do, is 0.03 eV.", "Up to 9 eV, the mean ε₂, smoothed, has 5 peaks, of which the lowest in energy and the most prominent are 1.8 at 2.0 eV, 2.5 at 5.3 eV, 1.7 at 6.9 eV and 2.1 at 8.3 eV.", "Light of 589 nm lies above the direct gap, so the index there is the real part of a complex one, which we haven't tested and which can change fast with the wavelength. The mean index doesn't rise from 656 nm to 486, where it is 2.25 and 1.79, so it has no Abbe number.", "The mean indices, the absorption, its onsets and the efficiency are from n and k averaged over the three principal polarisations, whose permittivities are the eigenvalues of the complex tensor. The electronic permittivity is the mean of those eigenvalues in the static limit, and so needn't be the mean index squared. At 589 nm the three polarisations have indices of 0.67, 1.90 and 1.90, and coefficients 4πk/λ of 15, 2.4 and 2.4 per μm. Where the polarisations differ much, a real film or powder can be far from their mean, depending on its grains' size and orientation. Strong transitions at lower photon energies push at least one polarisation's ε₁ near or below zero there. Local fields and those transitions' lifetimes would move and weaken that resonance, so the values at this wavelength are only rough.", "Sunlight (AM1.5G) offers 21.3 mA/cm² above the band gap of 1.74 eV, of which a film 500 nm thick on a mirror, with no reflection at its front, absorbs 15.2. With only the radiative loss of a perfect absorber with that gap, a film's efficiency would be 20.1%.", "The remaining notes are on the crystal's structure and ground state.", "The lowest calculated mixture of competing phases rests on the fitted energy of Ni, with which that metal's compounds are usually off by 0.1 eV for each of its atoms, and seldom by over 0.3. Alloys and other metal-rich compounds of Ni are left out in r²SCAN+U, and one of them might lower the mixture.", "The magnetic order is undecided, since the lowest states are too close to rank with confidence."]}, "run_times": {"this_property": ["HSE06 single point with band energies (36 atoms, 16 k-points, bands at 3 k-points, spin-polarised): 3.0 min on 16 vCPUs (AMD EPYC).", "r²SCAN+U single point with independent-particle optics, 2 runs (36 atoms, 98 k-points, spin-polarised): 1.8 min (1 k-point for the optics, 75 empty bands) and 24 min (128 empty bands) on 16 vCPUs (AMD EPYC).", "Together these used 7.7 vCPU-hours."]}}